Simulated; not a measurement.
{"formula": "Ga", "space_group": "C2/m", "property": "plasma frequency and Fermi velocity", "method": {"name": "r²SCAN", "program": "The DFT code and BoltzTraP2 26.3.1", "known_error": "In our tests on 28 metals, its plasma frequencies missed the measured ones by 13% in the median and were mostly too high, most of all in the magnets Fe and FeSn, at 1.7 and 2.6 times the measured."}, "notes": ["BoltzTraP2 interpolated the bands from 2082 irreducible k-points. The sums over the Fermi surface are at 300 K, without spin–orbit coupling. The plasma frequency is Drude's, unscreened. All electrons are taken to have one mean free path λ, which isn't calculated. Correlations that make electrons heavier are left out."], "caution": "The crystal's structure or ground state is in some doubt; see the notes after the results.", "values": {"plasma_frequency_eV": 10.72, "rms_fermi_velocity_1e5_m_per_s": 15.6, "resistivity_times_mean_free_path_1e-16_ohm_m2": 6.96, "lowest_plasma_frequency_eV": 10.07, "highest_plasma_frequency_eV": 11.89, "resistivity_times_mean_free_path_along_best_axis_1e-16_ohm_m2": 5.89, "resistivity_times_mean_free_path_along_worst_axis_1e-16_ohm_m2": 7.81}, "structure": {"cell": {"a": 7.871, "b": 2.774, "c": 5.376, "beta": 112.2}, "sites": [["Ga", "2a", 0, 0, 0], ["Ga", "4i", 0.1792, 0, 0.6614]], "relaxed_in": "r²SCAN", "starting_structure": "a calculated one from the Alexandria database"}, "ground_state": {"method": "r²SCAN", "program": "dft", "energy_above_hull_meV_per_atom": 87, "magnetic_order": "none"}, "notes_on_the_results": {"notes": ["The plasma frequency is 11.89 eV at 5° from the normal to the ab plane, 10.09 at 5° from a and 10.07 along b, with a root mean square of 10.72. On their own k-mesh, these sums have 0.33 states per eV and atom at the Fermi level.", "The resistivity times λ is 5.89 × 10⁻¹⁶ Ω m² at 6° from the normal to the ab plane, 7.52 along b and 7.81 at 6° from a, with a harmonic mean of 6.96.", "The remaining notes are on the crystal's structure and ground state.", "The crystal's relaxation began in space group P-1 with 3 atoms in the primitive cell, and ended within 0.03 Å of the higher symmetry of space group C2/m.", "Another structure of this formula, a measured one (COD 9008085) in space group Cmce, lies 86 meV per atom below the crystal."]}, "run_times": {"this_property": ["r²SCAN single point with band energies, 2 runs (3 atoms, 960 k-points): 17 s (bands at 320 k-points) and 20 s (bands at 694 k-points) on 4 vCPUs (Intel Xeon).", "r²SCAN single point with band energies (3 atoms, 960 k-points, bands at 2,082 k-points): 16 s on 16 vCPUs (Intel Xeon).", "BoltzTraP2, band interpolation and Boltzmann transport, 2 runs (3 atoms): 7 s (3 bands, 694 irreducible k-points) and 21 s (4 bands, 2,082 irreducible k-points) on 4 vCPUs (AMD EPYC).", "Together these used 8.6 vCPU-minutes."]}}